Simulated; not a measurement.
{"formula": "Sr4Ti4O11", "space_group": "Amm2", "property": "plasma frequency and Fermi velocity", "method": {"name": "r²SCAN+U (U = 1.4 eV on Ti)", "program": "The DFT code and BoltzTraP2 26.3.1", "known_error": "In our tests on 28 metals, its plasma frequencies missed the measured ones by 13% in the median and were mostly too high, most of all in the magnets Fe and FeSn, at 1.7 and 2.6 times the measured."}, "notes": ["BoltzTraP2 interpolated the bands from 242 irreducible k-points. The sums over the Fermi surface are at 300 K, without spin–orbit coupling. The plasma frequency is Drude's, unscreened. All electrons are taken to have one mean free path λ, which isn't calculated. Correlations that make electrons heavier are left out.", "These figures depend on the U, and this method can leave a real Mott insulator metallic.", "These are the figures of the magnetic order that is given, and can change much with that order.", "The remaining notes are on the crystal's structure and ground state.", "r²SCAN+U can choose the wrong magnetic order, or give one to a crystal that really has none."], "caution": "The crystal's structure or ground state is in some doubt; see the notes after the results.", "structure": {"cell": {"a": 7.867, "b": 7.846, "c": 7.842}, "sites": [["Sr", "4c", 0.2363, 0, 0], ["Sr", "4c", 0.2406, 0, 0.4989], ["Ti", "4d", 0, 0.2475, 0.7485], ["Ti", "4e", 0.5, 0.2365, 0.2488], ["O", "2a", 0, 0, 0.2543], ["O", "2a", 0, 0, 0.7388], ["O", "2b", 0.5, 0, 0.2048], ["O", "4d", 0, 0.2417, 0.9973], ["O", "4e", 0.5, 0.2209, 0.4926], ["O", "8f", 0.2543, 0.2398, 0.7468]], "relaxed_in": "r²SCAN+U (U = 1.4 eV on Ti)", "starting_structure": "a calculated one from the Open Quantum Materials Database"}, "values": {"plasma_frequency_eV": 1.77, "rms_fermi_velocity_1e5_m_per_s": 2.97, "resistivity_times_mean_free_path_1e-16_ohm_m2": 48.1, "lowest_plasma_frequency_eV": 1.68, "highest_plasma_frequency_eV": 1.87, "resistivity_times_mean_free_path_along_best_axis_1e-16_ohm_m2": 43.3, "resistivity_times_mean_free_path_along_worst_axis_1e-16_ohm_m2": 56.8, "spin_polarisation_of_current_percent": 100}, "ground_state": {"method": "r²SCAN+U", "program": "dft", "energy_above_hull_meV_per_atom": 44, "magnetic_order": "ferromagnetic", "kind_of_order_is_decided_in_this_method": false}, "notes_on_the_results": {"notes": ["The plasma frequency is 1.87 eV along b, 1.75 along a and 1.68 along c, with a root mean square of 1.77.", "The resistivity times λ is 43.3 × 10⁻¹⁶ Ω m² along b, 46.1 along a and 56.8 along c, with a harmonic mean of 48.1.", "The mean plasma frequency is 1.77 eV for the majority spin and 0.04 eV for the minority spin, which add in squares. In these sums the two spins have 0.17 and 0.00 states per eV and atom. With one relaxation time, the current's spin polarisation is 100%, in favour of the majority spin.", "The remaining notes are on the crystal's structure and ground state.", "The crystal's relaxation began in space group P1 with 19 atoms in the primitive cell, and ended within 0.03 Å of the higher symmetry of space group Amm2.", "The lowest calculated mixture of competing phases rests on the fitted energy of Ti, with which that metal's compounds are usually off by 0.1 eV for each of its atoms, and seldom by over 0.3. Alloys and other metal-rich compounds of Ti are left out in r²SCAN+U, and one of them might lower the mixture.", "The magnetic order is undecided, since the lowest states are too close to rank with confidence.", "The crystal comes out as a metal with its U, which suits insulators: a U favours moments, and an order of charges or orbitals that would open a gap can be missed."]}, "run_times": {"this_property": ["r²SCAN+U single point with band energies, 3 runs (19 atoms, 400 k-points, spin-polarised): from 68 s (bands at 86 k-points) to 91 s (bands at 320 k-points) on 16 vCPUs (AMD EPYC), summing to 4.0 min.", "BoltzTraP2, band interpolation and Boltzmann transport, 2 runs (19 atoms, 8 bands): 2 s (86 irreducible k-points) and 3 s (242 irreducible k-points) on 4 vCPUs (Intel Xeon).", "Together these used 64 vCPU-minutes."]}}